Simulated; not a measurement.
{"formula": "RbNaSnF6", "space_group": "P-31c", "property": "relaxed structure and formation energy", "method": {"name": "r²SCAN", "program": "dft", "known_error": "On oxides and halides in our tests, it missed measured formation enthalpies by 0.07 eV per atom and volumes by 1% on average. Its competing phases and elements may have used any of our builds. Put on one zero, their energies agreed within 0.13 meV per atom in nine of ten, but about one magnetic run in fifty ended in another state."}, "notes": ["A learned potential took the relaxation's first steps, and DFT finished it. No distortion of lower symmetry was looked for, except any that an order of spins or orbitals brings, so the crystal may be unstable against one.", "The values with spin–orbit coupling rest on a further run, with no atom moved. All the others leave it out.", "The hull is built from a list of measured and predicted phases of these elements, in the same method. Most of those were relaxed by a learned potential and then loosely by DFT, which in a few left the potential's cell as it was.", "The formation energy is relative to bcc Rb, bcc Na, grey Sn and F₂ molecules.", "The gap of a halide in r²SCAN is typically 25 to 35% too narrow, by our tests."], "values": {"formation_energy_eV_per_atom": -2.949, "energy_above_hull_meV_per_atom": 20, "cohesive_energy_eV_per_atom": 4.1, "band_gap_eV": 6.53, "gap_is_direct": false, "least_direct_gap_eV": 6.56, "density_g_per_cm3": 3.35, "volume_Å3_per_atom": 18.79, "magnetic_order": "none", "formation_energy_with_spin_orbit_eV_per_atom": -2.946, "band_gap_with_spin_orbit_eV": 6.53, "least_direct_gap_with_spin_orbit_eV": 6.55, "dimensions_of_bonding": 3, "is_polar": false, "nearest_neighbours_Å": {"Sn–F": 1.98, "Na–F": 2.3, "Rb–F": 2.83}, "neighbours": {"Rb": "6 F at 2.83 Å [RbF₆ octahedron, angles 84 to 96°]", "Na": "6 F at 2.30 Å [NaF₆ octahedron, angles 71 to 98°]", "Sn": "6 F at 1.98 Å [SnF₆ octahedron, angles 85 to 93°]", "F": "1 Sn at 1.98 Å, 1 Na at 2.30 Å and 1 Rb at 2.83 Å"}, "shortest_distances_of_other_pairs_Å": {"Na–Sn": 3.34}, "lowest_mixture_of_other_formulas": [{"formula": "Na2SnF6", "space_group": "P4_2/mnm", "share_of_atoms": 0.5, "formation_energy_eV_per_atom": -2.939, "structure_is_from": "the Materials Project"}, {"formula": "Rb2SnF6", "space_group": "P-3m1", "share_of_atoms": 0.5, "formation_energy_eV_per_atom": -3.0, "structure_is_from": "the Materials Project"}], "energy_above_that_mixture_meV_per_atom": 20}, "measured": ["Measured on RbNaSnF6 (Pbcn): volume 16.30 Å³/atom (diffraction)."], "structure": {"cell": {"a": 5.785, "c": 11.666}, "sites": [["Rb", "2b", 0, 0, 0], ["Na", "2c", "1/3", "2/3", 0.25], ["Sn", "2d", "2/3", "1/3", 0.25], ["F", "12i", 0.0415, 0.3954, 0.6544]], "relaxed_in": "r²SCAN", "before_relaxation": {"source": "a calculated one from the Alexandria database", "space_group": "P-31c", "cell": {"a": 5.918, "c": 11.624}, "sites": [["Rb", "2b", 0, 0, 0], ["Na", "2c", "1/3", "2/3", 0.25], ["Sn", "2d", "2/3", "1/3", 0.25], ["F", "12i", 0.0427, 0.3973, 0.6526]]}}, "notes_on_the_results": {"notes": ["Through its 6 F, Na shares edges with 3 Sn. Through its 6 F, Sn shares edges with 3 Na. That count leaves out Rb.", "Another structure of this formula, a measured one (COD 1534505) in space group Pbcn, lies 19 meV per atom below the crystal. That structure has a formation energy of −2.968 eV per atom and 16.1 Å³ per atom, and is listed with 72 atoms in its primitive cell. On its own mesh of k-points, that structure's gap is 6.3 eV in r²SCAN.", "No moments survive from a start with parallel spins.", "The band gap is indirect, from M to Γ. The least direct gap lies at Γ."]}, "run_times": {"relaxation_and_ground_state": ["The learned potential PET-MAD, first guess at the structure, which DFT may not use (18 atoms): 12 s on 4 vCPUs (Intel Xeon).", "r²SCAN single point, 3 runs (18 atoms): from 13 s (32 k-points) to 31 s (150 k-points) on 4 vCPUs (Intel Xeon), summing to 66 s.", "r²SCAN relaxation (18 atoms, 32 k-points, 5 steps): 23 s on 4 vCPUs (Intel Xeon).", "r²SCAN single point with band energies (18 atoms, 32 k-points, bands at 39 k-points): 12 s on 16 vCPUs (Intel Xeon).", "r²SCAN single point with band energies (18 atoms, 32 k-points, bands at 21 k-points): 29 s on 4 vCPUs (Intel Xeon).", "r²SCAN+SOC single point with band energies (18 atoms, 32 k-points, bands at 9 k-points): 12 s on 16 vCPUs (Intel Xeon).", "Together these used 15 vCPU-minutes."]}}